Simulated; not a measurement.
{"material": "amorphous SiO₂/largely crystalline HfO₂ with an oxide layer of 75% Al and 25% Nb", "family": "dipole layers between amorphous silica and largely crystalline hafnia", "design": {"dopant": "Nb", "codopant": "Al", "share": 75}, "added_cations_1e14_per_cm2": {"Al": 5.44, "Nb": 1.81}, "method": "Learned potentials made this structure. NEP89 quenched the two films, and PET-MAD relaxed them, and then, with every mass set to 25 u, melted the middle of the stack at 5000 K, held it at 3200 K for 4.5 ps, cooled it to 1400 K in 9 ps and then to 100 K, and relaxed it. r²SCAN at 500 eV (PAW, Γ point, dipole correction) then relaxed it for up to 12 steps, towards 0.12 eV/Å. Atoms tagged 0 stayed where the potentials put them, and those tagged 2 moved as one body. The undoped stacks' and crystalline oxides' values were calculated beforehand in the DFT code, with the same PAW files. A threshold shift is the vacuum step of a blank, which is the same stack with a layer of HfO₂, less this stack's.", "check_against_measurements": "This method missed its check: for six elements, differences between mean shifts were 0.32 V off, where 0.25 was allowed and predicting no change gives 0.44. That supports a large change's direction, and not its size. The other quantities are unchecked. Measured with Al alone, in other stacks: +40 mV for each 10¹⁴/cm² (Suarez-Segovia et al., IEEE Electron Device Letters), and +0.12 V for 0.56 nm of its oxide (Zheng et al., IEEE Transactions on Electron Devices, 2022). No measured shift was compared for Nb.", "limits": "There is no silicon channel, gate metal or fixed charge, and the layer was put at the interface by hand. The potentials have no explicit long-range electrostatics. PET-MAD's energies favour large dipoles more than r²SCAN's do, so it probably exaggerates differences between layers. The slab's free faces can set its gap. The melt's height is fixed by an assumed volume for each oxide, which the added thickness mostly repeats.", "note": "This is one small glass. Its step scatters from glass to glass by 0.6 to 1.2 V, depending on the layer, so only the mean of many is a prediction. A state's shares are as the DFT code divides it among the atoms, and another division would give other shares.", "zero_of_the_shifts": "The blank only adds HfO₂ to HfO₂, which should shift nothing, yet its vacuum step lies 0.26 ± 0.05 V from that of the stack with no layer, for an unknown cause. So the zero of these shifts is unsure by about that much, and those from the blank were mostly more negative than the measured ones.", "threshold_shift_of_all_cells_V": {"mean": 0.291, "standard_error": 0.074, "cells": 128, "mean_from_the_stack_with_no_layer": 0.556}, "r2SCAN": {"vacuum_step_hafnia_less_silica_eV": -2.14, "slab_gap_eV": 3.429, "highest_filled_state_shares": {"Si": 0.01, "O": 0.94, "Hf": 0.03, "Al": 0.02, "Nb": 0.01}, "lowest_empty_state_shares": {"Si": 0.01, "O": 0.34, "Hf": 0.02, "Al": 0.01, "Nb": 0.61}, "threshold_shift_V": 0.223, "largest_force_left_eV_per_angstrom": 0.077, "dopants": {"Al": {"effective_coordination_number": 4.31, "oxygen_bond_angstrom": 1.808, "share_of_its_oxygens_on_Si": 0.08, "share_of_its_oxygens_on_Hf": 0.79}, "Nb": {"effective_coordination_number": 3.65, "oxygen_bond_angstrom": 1.852, "share_of_its_oxygens_on_Si": 0.38, "share_of_its_oxygens_on_Hf": 0.5}}, "Si_O_Si_bridges": 44, "oxygens_on_one_Si": 8, "O_O_bonds": 0}, "structure_from_the_learned_potentials": {"cell_angstrom": [10.5, 10.5, 29.0], "elements": "Si Si O O Si O Si O O O O O Si O O O Si O O O O Si O O Si O O O O O Si O O O O O O Si O O Si O O O Si O O O O O O Si O Si O O O Si O Si Si O Si Si Si Si Si O Si O Si O O O O Hf O Hf O O Hf O O Hf Hf Hf O Hf Hf O Hf O O O O O O O O Hf Hf O O O Hf Hf O Hf O O O O O Hf O O Hf Hf O O O Hf O O O O O Hf O O O Hf Hf O O O O Hf Hf Hf O O O O Al O Al O O Nb Al O Al O Al O O O O O O O O Nb Al O", "tags": "1110110010101001010011110011100110001110111001110010000001111010000001102221222211111211211112222121222122122211211222111121112111222122112121211111111111111111111111", "positions_angstrom": [[9.249, 8.526, 11.469], [9.98, 4.562, 11.51], [9.403, 7.548, 10.18], [8.092, 8.083, 7.871], [0.201, 2.832, 9.231], [8.895, 7.831, 12.898], [3.524, 4.917, 7.896], [3.116, 3.634, 6.952], [2.488, 8.849, 10.464], [4.098, 6.416, 5.405], [4.415, 2.996, 11.561], [0.769, 2.7, 5.975], [1.763, 8.79, 11.917], [2.774, 8.664, 6.374], [2.64, 6.227, 7.537], [7.553, 1.445, 9.874], [5.498, 5.743, 6.037], [0.21, 4.264, 10.054], [1.29, 6.825, 5.449], [4.812, 10.078, 5.969], [5.113, 8.874, 10.233], [4.788, 3.548, 10.071], [10.478, 5.767, 12.439], [3.723, 0.533, 10.94], [6.309, 0.128, 6.163], [5.06, 5.32, 7.543], [6.154, 8.682, 12.677], [1.917, 7.28, 12.542], [3.564, 4.414, 9.438], [6.863, 2.955, 7.606], [2.055, 2.389, 6.932], [5.127, 2.198, 9.226], [2.439, 9.666, 13.068], [10.346, 6.828, 7.79], [1.585, 2.335, 8.49], [8.13, 5.674, 8.884], [0.554, 0.882, 12.938], [7.551, 0.671, 11.313], [6.085, 0.892, 11.99], [6.619, 6.899, 5.981], [10.131, 1.756, 12.013], [10.381, 1.711, 10.369], [6.782, 6.883, 10.797], [3.594, 10.123, 8.404], [2.75, 7.057, 6.144], [8.384, 4.75, 11.297], [6.107, 4.438, 10.15], [8.135, 9.667, 11.091], [6.418, 1.572, 5.404], [9.166, 7.465, 5.549], [8.575, 1.408, 12.29], [3.431, 10.082, 6.797], [10.021, 4.987, 6.038], [7.791, 7.989, 6.263], [2.642, 0.963, 6.434], [6.151, 4.342, 5.429], [6.517, 0.387, 7.748], [3.326, 6.59, 12.962], [0.221, 9.133, 11.646], [3.752, 9.72, 9.969], [4.561, 1.406, 11.99], [9.66, 3.036, 7.959], [7.334, 5.45, 10.293], [9.029, 7.041, 8.71], [10.364, 6.546, 6.179], [6.956, 3.012, 5.973], [6.589, 1.735, 8.633], [8.534, 3.008, 5.576], [9.867, 3.431, 6.384], [10.327, 3.298, 12.444], [5.635, 7.858, 11.416], [7.341, 9.453, 5.71], [6.031, 7.408, 23.59], [8.423, 9.156, 21.583], [3.223, 0.407, 23.538], [5.432, 3.997, 18.066], [5.702, 2.157, 21.779], [9.84, 0.404, 22.068], [6.03, 0.408, 23.591], [3.173, 9.158, 21.581], [0.408, 7.356, 17.784], [10.447, 7.801, 15.653], [1.062, 5.185, 17.81], [3.08, 2.148, 19.456], [7.219, 6.091, 16.188], [7.174, 9.156, 23.168], [1.667, 7.264, 19.506], [8.364, 2.114, 19.44], [4.589, 7.407, 22.064], [3.71, 5.148, 17.855], [2.856, 9.08, 19.45], [6.396, 4.346, 16.395], [3.623, 4.163, 15.617], [5.702, 5.656, 21.778], [3.173, 2.158, 21.581], [0.781, 0.404, 23.594], [3.173, 5.66, 21.582], [1.902, 0.438, 19.599], [8.471, 3.908, 23.542], [8.224, 5.615, 19.404], [1.926, 5.654, 23.169], [6.03, 3.908, 23.592], [0.451, 9.156, 21.781], [3.784, 7.148, 14.401], [7.176, 5.656, 23.169], [1.926, 2.155, 23.168], [9.451, 7.407, 19.85], [7.175, 2.156, 23.169], [0.781, 3.905, 23.596], [3.221, 3.907, 23.537], [6.342, 5.882, 18.686], [4.214, 7.334, 19.841], [8.422, 2.158, 21.584], [8.446, 9.213, 19.429], [1.757, 3.769, 19.856], [3.222, 7.408, 23.54], [9.838, 7.405, 22.069], [4.59, 3.908, 22.064], [9.657, 0.41, 19.868], [9.611, 4.049, 19.809], [4.741, 1.992, 18.078], [2.73, 5.53, 19.56], [0.45, 5.655, 21.782], [9.44, 9.24, 17.662], [1.306, 5.428, 15.064], [4.438, 9.322, 18.063], [0.45, 2.155, 21.784], [3.829, 8.271, 16.009], [4.328, 3.901, 19.965], [9.743, 2.277, 18.017], [0.782, 7.405, 23.593], [1.927, 9.154, 23.168], [9.838, 3.905, 22.07], [7.142, 3.634, 19.168], [8.472, 7.407, 23.543], [8.472, 0.406, 23.541], [4.369, 0.396, 20.026], [0.545, 0.547, 18.003], [4.59, 0.408, 22.066], [1.844, 0.488, 14.424], [5.701, 9.158, 21.778], [2.391, 7.137, 16.809], [8.422, 5.659, 21.584], [6.766, 8.396, 19.26], [0.5, 3.589, 18.545], [3.175, 10.056, 15.639], [5.374, 0.353, 18.588], [8.039, 9.307, 15.066], [6.809, 6.786, 14.495], [3.169, 3.428, 14.034], [5.482, 7.5, 18.563], [9.003, 5.464, 15.038], [7.407, 8.262, 13.818], [7.129, 0.558, 18.883], [9.55, 9.367, 15.835], [3.051, 4.97, 12.968], [8.894, 6.262, 17.638], [1.418, 9.171, 17.983], [3.877, 1.608, 13.494], [5.546, 7.389, 16.787], [0.32, 0.154, 15.878], [4.408, 6.862, 11.807], [1.71, 2.576, 14.605], [10.371, 6.293, 14.278], [2.446, 5.337, 16.495], [1.703, 2.264, 17.873]]}, "structure_after_r2SCAN": {"cell_angstrom": [10.5, 10.5, 29.0], "elements": "Si Si O O Si O Si O O O O O Si O O O Si O O O O Si O O Si O O O O O Si O O O O O O Si O O Si O O O Si O O O O O O Si O Si O O O Si O Si Si O Si Si Si Si Si O Si O Si O O O O Hf O Hf O O Hf O O Hf Hf Hf O Hf Hf O Hf O O O O O O O O Hf Hf O O O Hf Hf O Hf O O O O O Hf O O Hf Hf O O O Hf O O O O O Hf O O O Hf Hf O O O O Hf Hf Hf O O O O Al O Al O O Nb Al O Al O Al O O O O O O O O Nb Al O", "tags": "1110110010101001010011110011100110001110111001110010000001111010000001102221222211111211211112222121222122122211211222111121112111222122112121211111111111111111111111", "positions_angstrom": [[9.312, 8.563, 11.402], [9.99, 4.542, 11.446], [9.451, 7.549, 10.156], [8.092, 8.083, 7.871], [0.201, 2.815, 9.211], [9.0, 7.865, 12.833], [3.524, 4.917, 7.896], [3.116, 3.634, 6.952], [2.546, 8.806, 10.407], [4.098, 6.416, 5.405], [4.416, 2.969, 11.588], [0.769, 2.7, 5.975], [1.791, 8.815, 11.837], [2.774, 8.664, 6.374], [2.64, 6.227, 7.537], [7.598, 1.474, 9.848], [5.498, 5.743, 6.037], [0.228, 4.248, 10.011], [1.29, 6.825, 5.449], [4.812, 10.078, 5.969], [5.194, 8.899, 10.177], [4.782, 3.558, 10.081], [10.525, 5.792, 12.27], [3.765, 0.513, 10.891], [6.309, 0.128, 6.163], [5.06, 5.32, 7.543], [6.172, 8.688, 12.652], [1.885, 7.317, 12.499], [3.556, 4.404, 9.442], [6.863, 2.955, 7.606], [2.055, 2.389, 6.932], [5.144, 2.2, 9.262], [2.524, 9.675, 12.96], [10.346, 6.828, 7.79], [1.585, 2.335, 8.49], [8.13, 5.674, 8.884], [0.65, 0.907, 12.898], [7.616, 0.677, 11.268], [6.149, 0.882, 11.939], [6.619, 6.899, 5.981], [10.183, 1.756, 12.0], [10.395, 1.698, 10.355], [6.834, 6.885, 10.816], [3.594, 10.123, 8.404], [2.75, 7.057, 6.144], [8.388, 4.705, 11.272], [6.084, 4.462, 10.19], [8.17, 9.669, 11.026], [6.418, 1.572, 5.404], [9.166, 7.465, 5.549], [8.636, 1.366, 12.284], [3.431, 10.082, 6.797], [10.021, 4.987, 6.038], [7.791, 7.989, 6.263], [2.642, 0.963, 6.434], [6.151, 4.342, 5.429], [6.517, 0.387, 7.748], [3.308, 6.575, 12.792], [0.269, 9.217, 11.541], [3.802, 9.694, 9.934], [4.621, 1.343, 11.947], [9.66, 3.036, 7.959], [7.342, 5.442, 10.292], [9.029, 7.041, 8.71], [10.364, 6.546, 6.179], [6.956, 3.012, 5.973], [6.589, 1.735, 8.633], [8.534, 3.008, 5.576], [9.867, 3.431, 6.384], [10.334, 3.306, 12.415], [5.671, 7.875, 11.371], [7.341, 9.453, 5.71], [6.214, 7.337, 23.34], [8.606, 9.086, 21.333], [3.406, 0.336, 23.288], [5.614, 3.91, 17.818], [5.885, 2.087, 21.529], [10.023, 0.333, 21.818], [6.213, 0.337, 23.341], [3.357, 9.088, 21.331], [0.565, 7.289, 17.595], [10.599, 7.798, 15.479], [1.24, 5.134, 17.596], [3.263, 2.08, 19.206], [7.367, 5.998, 15.964], [7.358, 9.086, 22.918], [1.849, 7.188, 19.312], [8.539, 2.044, 19.197], [4.772, 7.337, 21.814], [3.862, 5.005, 17.588], [3.032, 8.995, 19.212], [6.565, 4.245, 16.148], [3.82, 4.29, 15.228], [5.885, 5.586, 21.528], [3.356, 2.088, 21.331], [0.964, 0.334, 23.344], [3.356, 5.59, 21.332], [2.105, 0.369, 19.372], [8.654, 3.838, 23.292], [8.384, 5.544, 19.165], [2.11, 5.584, 22.919], [6.213, 3.838, 23.342], [0.634, 9.085, 21.531], [3.838, 7.073, 14.225], [7.359, 5.586, 22.919], [2.109, 2.084, 22.918], [9.653, 7.342, 19.606], [7.358, 2.086, 22.919], [0.964, 3.835, 23.346], [3.405, 3.837, 23.287], [6.502, 5.793, 18.422], [4.396, 7.24, 19.585], [8.606, 2.088, 21.334], [8.601, 9.142, 19.201], [1.934, 3.695, 19.626], [3.406, 7.337, 23.29], [10.022, 7.334, 21.819], [4.773, 3.838, 21.814], [9.84, 0.345, 19.636], [9.79, 3.981, 19.577], [4.921, 1.914, 17.827], [2.909, 5.453, 19.303], [0.634, 5.585, 21.532], [9.598, 9.187, 17.465], [1.42, 5.453, 14.89], [4.633, 9.238, 17.846], [0.633, 2.085, 21.534], [3.985, 8.227, 15.795], [4.516, 3.833, 19.721], [9.922, 2.22, 17.794], [0.966, 7.334, 23.343], [2.11, 9.083, 22.918], [10.022, 3.834, 21.82], [7.328, 3.56, 18.926], [8.655, 7.337, 23.293], [8.655, 0.335, 23.291], [4.569, 0.338, 19.78], [0.71, 0.479, 17.811], [4.773, 0.338, 21.816], [2.018, 0.526, 14.315], [5.884, 9.088, 21.528], [2.588, 7.094, 16.66], [8.606, 5.589, 21.334], [6.963, 8.25, 19.049], [0.684, 3.526, 18.305], [3.303, 10.02, 15.52], [5.55, 0.284, 18.331], [8.123, 9.254, 14.982], [6.92, 6.702, 14.283], [3.293, 3.445, 13.731], [5.657, 7.424, 18.314], [9.136, 5.443, 14.847], [7.481, 8.234, 13.721], [7.304, 0.468, 18.67], [9.684, 9.34, 15.655], [2.996, 4.978, 12.669], [9.057, 6.189, 17.422], [1.56, 9.098, 17.802], [3.953, 1.51, 13.442], [5.7, 7.316, 16.547], [0.459, 0.126, 15.723], [4.39, 6.921, 11.66], [1.873, 2.633, 14.448], [10.492, 6.307, 14.103], [2.626, 5.32, 16.235], [1.88, 2.196, 17.645]]}, "run_times": ["melt and quench of 2 cells with the learned potential PET-MAD, 64 runs (166 atoms): 2,433 to 7,485 s each on 4 vCPUs (AMD EPYC, Intel Xeon).", "r²SCAN relaxation, 128 runs (166 atoms): 93 to 1,123 s each on 16 vCPUs (AMD EPYC, Intel Xeon).", "HSE06 single point, 4 runs (166 atoms): 483 to 681 s each on 16 vCPUs (AMD EPYC)."]}